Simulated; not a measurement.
{"formula": "Ca2Mn2As2N", "space_group": "I4/mmm", "property": "magnetic moments under pressure", "method": {"name": "r²SCAN, from cells of slightly less and more volume with the shape and atoms relaxed, at 0 K", "program": "dft", "known_error": "In our tests of r²SCAN on three strongly magnetic metals, the net moment's fall with pressure was within 12% of the measured one in two of them, but three times too small in YFe₂, and in 29 crystals whose d ln m/d ln V was 1 or more, another meta-GGA found no magnetic order in half, and typically differed by a factor of two in the rest."}, "notes": ["The remaining notes are on the crystal's structure and ground state.", "r²SCAN can give a metal moments that are too large, or that the real one lacks, and can choose the wrong order."], "structure": {"cell": {"a": 4.128, "c": 14.961}, "sites": [["Ca", "4e", 0, 0, 0.1641], ["Mn", "4c", 0, 0.5, 0], ["As", "4e", 0, 0, 0.3716], ["N", "2a", 0, 0, 0]], "relaxed_in": "r²SCAN", "starting_structure": "a calculated one from the Alexandria database"}, "values": {"log_moment_slope_with_log_volume": 0.31, "hydrostatic_bulk_modulus_GPa": 74.3}, "ground_state": {"method": "r²SCAN", "program": "dft", "energy_above_hull_meV_per_atom": 0, "magnetic_order": "antiferromagnetic"}, "notes_on_the_results": {"notes": ["With 2% less and more volume (steps of 0.02 in ln V), and the shape and atoms relaxed, in the same magnetic order, the pressure changes by +1.56 and −1.41 GPa, which is a bulk modulus of 74.3 GPa. Each 1% of volume changes a by 0.28% and c by 0.44%.", "The integral of the spin density's size, which is 1.23 μB per atom, changes by −0.63% when squeezed and by +0.60% when stretched, so d ln m/d ln V is 0.31."]}, "run_times": {"this_property": ["r²SCAN relaxation in a fixed cell, 5 runs (14 atoms, 392 k-points, spin-polarised): from 12 s (2 steps) to 68 s (4 steps) on 16 vCPUs, summing to 2.9 min."]}}